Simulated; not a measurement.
{"formula": "Ag2ZnSnS4", "space_group": "I-4", "property": "large polarons", "method": {"name": "r²SCAN, by Fröhlich's model and Feynman's solution of it, from the band masses, the Born charges and the vibrations at Γ", "program": "dft", "known_error": "In our tests on six simple semiconductors and halides, the electrons' coupling lay within 20% of the value that follows from measurements in five (listed by Devreese, arXiv:cond-mat/0004497) and was half of it in CuCl (whose measured phonon we took from memory), and holes, edges of d or f bands and compounds of Pb, Bi or Po weren't tested."}, "notes": ["Spin–orbit coupling is left out. Where an edge is made of the levels of Sn, other than s levels, it can change that carrier's mass severalfold, and the other values change with the mass.", "Masses are in electron masses, at the polar phonons' energy from each band edge, and α is the Fröhlich coupling. The model leaves out short-range forces, which can trap a carrier whatever its α.", "The remaining notes are on the crystal's structure and ground state.", "r²SCAN puts Cu's and Ag's filled d levels too high, so such a compound's gap is typically 0.6 to 1.1 eV too narrow, and can close."], "caution": "Some of these results are doubtful; see the notes after them.", "values": {"electron_frohlich_coupling": 0.356, "electron_polaron_binding_meV": 12, "electron_polaron_mass_m_e": 0.17, "hole_frohlich_coupling": 0.692, "hole_polaron_binding_meV": 24, "hole_polaron_mass_m_e": 0.71, "mean_longitudinal_polar_phonon_meV": 34}, "structure": {"cell": {"a": 5.818, "c": 10.861}, "sites": [["Ag", "2a", 0, 0, 0], ["Ag", "2c", 0, 0.5, 0.25], ["Zn", "2b", 0, 0, 0.5], ["Sn", "2d", 0, 0.5, 0.75], ["S", "8g", 0.2238, 0.2448, 0.6213]], "relaxed_in": "r²SCAN", "starting_structure": "a calculated one from the Alexandria database"}, "ground_state": {"method": "r²SCAN", "program": "dft", "energy_above_hull_meV_per_atom": 0, "magnetic_order": "none"}, "notes_on_the_results": {"notes": ["ε∞ is 6.76 and ε₀ is 9.62, and 1/ε∞ − 1/ε₀, as a mean over directions, is 0.0439. The longitudinal polar modes that screen most lie between 25 and 45 meV.", "Electrons, at Γ: the conductivity mass is 0.16, and α uses ⟨√m⟩² = 0.16. Summed over the polar modes, α is 0.36, and with a mean phonon of 34 meV the length √(ħ/2mω) is 26.7 Å. The polaron is bound by 12.1 meV, and its mass is 0.17.", "Holes, at Γ: the conductivity mass is 0.61, and α uses ⟨√m⟩² = 0.61. Summed over the polar modes, α is 0.69, and with a mean phonon of 34 meV the length √(ħ/2mω) is 13.6 Å. The polaron is bound by 23.6 meV, and its mass is 0.71. With the band's anisotropy, the coupling adds to the polaron's mass, to first order, as α = 0.89 would in a round band. By direction and band, the masses run from about 0.18 to 1.1 or more, so one mass stands for them only roughly.", "Each band within 0.12 eV of an edge is calculated out to 0.4 Å⁻¹ from it, and interpolated smoothly between the calculated directions. The conductivity mass is from the carriers' mean squared speed in those bands, by Boltzmann's weights. Their kT is set to two fifths of the phonons' energy, so that a parabolic band's current would be carried at that energy.", "For the coupling and the range of masses, a band is taken as a parabola in each direction, which understates α and the polaron's mass where it flattens further out. Where it doesn't reach the phonons' energy, the parabola is fitted where it comes nearest to that, and is rough. In the coupling, a split-off band counts by its Boltzmann factor at 300 K, or is left out if it's over 0.04 eV away and flat in some direction. A polaron's mass is the conductivity mass times the factor that Feynman's whole solution gives for the ellipsoid that best fits its band.", "With so narrow a calculated gap, ε∞ and a light band's mass can be far off, and the polarons' values with them."]}, "run_times": {"this_property": ["r²SCAN DFPT Γ-point phonons, permittivity and Born charges with their ground state (8 atoms, 128 k-points, 432-point k-mesh for the density and further k-points of its own for the field's response): 92 s on 16 vCPUs (AMD EPYC).", "r²SCAN single point with band energies, 2 runs (8 atoms, 128 k-points): 18 s (bands at 49 k-points) and 51 s (bands at 169 k-points) on 4 vCPUs.", "Together these used 29 vCPU-minutes."]}}